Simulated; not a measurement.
{"formula": "BN", "crystal": "cubic BN", "space_group": "F-43m", "property": "how much a point defect lowers the lattice thermal conductivity", "of": {"defect": "O between the atoms", "charge": -2, "unpaired_electrons": 0, "masses_amu": {"O": 16.0}, "1e20_per_cm3_as_percent_of_the_atoms": 0.059}, "series": ["Defects between the atoms in cubic BN, at a charge of −2, as scatterers of heat", "O between the atoms in cubic BN, at each charge, as a scatterer of heat", "O between the atoms in different crystals, at a charge of −2, as a scatterer of heat"], "method": {"programs": "VASP 6.6.1 for the forces, phono3py 4.13 for three-phonon scattering and the Boltzmann equation, FourPhonon 1.3 for four-phonon scattering, and our own scripts for the sum over the three lowest branches, isotope scattering (by Tamura's formula), relaxations, force constants and T-matrix", "steps": ["The defect's spin and starting structure were taken from a separate search of ours in VASP, among several structures.", "It was relaxed in r²SCAN in supercells of 64 and 216 sites, and from r²SCAN's structure in HSE06 and in PBEsol in 64, each at that method's own lattice constants, in a uniform background charge. Since one k-point can distort a defect in the small supercell, r²SCAN relaxed it there with 4 symmetric ones, and the force that one alone then leaves was taken out of the other two methods' relaxations. Its distances and stretching constants are given for the large supercell in r²SCAN, and for the small one in the other two.", "In each of those, force constants were calculated for the guest and its first neighbours, and for any far-moved or spin-bearing atoms and their neighbours, by moves of ±0.02 Å, with symmetry used for equivalent atoms. HSE06 and PBEsol take the change from the small supercell to the large one from r²SCAN. Further out, to about 7 Å, the change in the force constants comes from the defect's strain and the pure crystal's third-order constants.", "Each phonon's rate of scattering is the T-matrix's, which holds to all orders for one defect in an endless crystal (after Mingo and others, 2010). It's averaged over the defect's orientations, multiplied by the concentration, and added to the phonon's other rates. A rate that is given for a frequency is a weighted mean over the phonons within about 12% of it, each scaled to it as the fourth power (or within about 20% and as the square, for the pure crystal's). So near a sharp resonance it can be far from the rate at that very frequency. Mass and bonds interfere, so their separate parts don't add up to the whole. A resonance here is a frequency at which one scattering channel's phase shift rises through an odd multiple of π/2, where that channel scatters as strongly as it can. It may be sharp or very broad, and is counted only if the shift goes on by at least 0.1π before it falls back. The shifts are found with the crystal's spectrum smoothed over about 0.2% of its highest frequency, so a resonance that needs a sharper feature of that spectrum, such as a flat band's edge, isn't counted. In 200 tests on coarser grids of frequencies and wavevectors, 96% gave the same result within 3%. In the others the lowest resonance moved by up to 60%, or was found on only one grid.", "The pure crystal was relaxed in each method, at 0 K and with no thermal expansion. HSE06's was relaxed in r²SCAN with the hybrid's change in the forces and stress added, as found in a supercell of 64 atoms.", "Its harmonic force constants come from moving each atom by ±0.02 Å, in r²SCAN in a supercell of 216 atoms. HSE06's and PBEsol's are those, plus the method's own difference from r²SCAN in 64 atoms. Each supercell has one k-point, away from Γ, and a cutoff of 420 eV. The dipoles' long-range part has VASP's Born charges in PBEsol, and the electronic permittivity in r²SCAN from our DFT code. It's multiplied by 0.97 in HSE06 and 0.83 in PBEsol, as fitted to their distant force constants.", "Its third- and fourth-order constants were fitted to the forces in small, randomly shaken supercells, in r²SCAN and in PBEsol. HSE06 has no fit of its own. It takes r²SCAN's, with the third order multiplied by 1.06, the ratio of the two methods' cubic forces in one shaken supercell.", "The conductivity is the lattice's alone, with three-phonon, four-phonon and natural isotope scattering, and is a mean over directions unless one is named. Relaxation times were summed over a mesh of 29,791 wavevectors, except in the three lowest branches, which our own script summed over 6,000 distinct ones that crowd towards Γ. There the three- and four-phonon rates are interpolated, with the three-phonon ones near Γ calculated on meshes two and four times as fine. For longer waves than were calculated, both are taken to fall as the square of the frequency. What the full solution of the Boltzmann equation adds to the relaxation times' result was taken from a mesh of 9,261 wavevectors, and the tunnelling between branches was added."], "known_error": "This method missed our pass mark against measurements at 300 K. For 11 impurities that give few free carriers, r²SCAN's added thermal resistivity is typically off by a factor of 1.6, either way, where the mark was 1.5. The worst three are off by 2.5 to 3, and the conductivity itself typically by 22%. Of 21 pairs of their samples that differ clearly, 15 are in the right order. A twelfth impurity gave no result. No interstitial is in that check. It's much worse for dopants that give free carriers. For five in Si, 3C-SiC and GaN, the measured added resistivity is typically four times r²SCAN's, and can be far more, probably because the carriers' own scattering is left out. So these values aren't those of a crystal with that many free carriers. The change in the force constants is cut off beyond the nearest atoms, in every method alike. Against r²SCAN's own forces for a frozen sound wave, on ten dopants, that put the bonds' part of the scattering off by about 10% in the middle of the acoustic band, and by a typical factor of 1.5 (2.7 at worst) at the lowest frequencies tested, either way. Against published calculations of 12 defects, r²SCAN's added resistivity is within 40% for nine. For three shallow dopants it's about two to four times smaller than theirs, which we haven't explained."}, "results": {"r²SCAN": {"mean_conductivity_at_300_K_without_free_carriers_W_per_m_K": {"pure": 788, "1e17 per cm³": 785, "1e18 per cm³": 758, "1e19 per cm³": 590, "1e20 per cm³": 267, "1e21 per cm³": 89.2}, "defects_per_cm3_that_lower_it_by": {"a tenth": 2.9e+18, "half": 3.9e+19}, "with_1e20_defects_per_cm3": {"fall_at_300_K_percent": 66, "added_thermal_resistivity_at_300_K_m_K_per_kW": 2.5, "conductivity_at_300_K_with_part_of_the_scattering_W_per_m_K": {"the change of the bonds alone, as if the guest had no mass": 275}, "other_conductivities_W_per_m_K": {"at 200 K": {"pure": 1530, "with_defects": 464}, "at 400 K": {"pure": 588, "with_defects": 216}, "at 600 K": {"pure": 414, "with_defects": 179}, "with boundaries that limit free paths to 20 nm, at 300 K": {"pure": 67.5, "with_defects": 45.1}, "with boundaries that limit free paths to 100 nm, at 300 K": {"pure": 216, "with_defects": 91.1}, "with boundaries that limit free paths to 1000 nm, at 300 K": {"pure": 535, "with_defects": 157}}, "below_which_half_of_the_heat_is_carried_by_relaxation_times_at_300_K": {"frequency_THz": {"pure": 11}, "free_path_nm": {"pure": 270}}, "mean_scattering_rates_of_phonons_at_300_K_per_ns": {"3 THz": {"by_the_defects": 1.1, "in_the_pure_crystal": 5.4}, "4 THz": {"by_the_defects": 3.6, "in_the_pure_crystal": 9.0}, "8 THz": {"by_the_defects": 100, "by_their_bonds_alone": 67, "in_the_pure_crystal": 27}, "12 THz": {"by_the_defects": 250, "by_their_bonds_alone": 330, "in_the_pure_crystal": 39}, "16 THz": {"by_the_defects": 250, "by_their_bonds_alone": 260, "in_the_pure_crystal": 69}}}, "lowest_resonance": {"frequency_THz": 9.8}, "the_guest's_neighbours": [{"to": "4 B", "distance_Å": 1.48, "stretching_constant_eV_per_Å2": 7.8}, {"to": "6 N", "distance_Å": 2.01, "stretching_constant_eV_per_Å2": 20.5}], "principal_stiffnesses_against_moving_that_atom_alone_eV_per_Å2": {"O": [45.2, 45.2, 45.2]}}, "HSE06": {"mean_conductivity_at_300_K_without_free_carriers_W_per_m_K": {"pure": 879, "1e17 per cm³": 875, "1e18 per cm³": 844, "1e19 per cm³": 656, "1e20 per cm³": 299, "1e21 per cm³": 102}, "defects_per_cm3_that_lower_it_by": {"a tenth": 2.8e+18, "half": 3.9e+19}, "with_1e20_defects_per_cm3": {"fall_at_300_K_percent": 66, "added_thermal_resistivity_at_300_K_m_K_per_kW": 2.2, "conductivity_at_300_K_with_part_of_the_scattering_W_per_m_K": {"the change of the bonds alone, as if the guest had no mass": 310}, "other_conductivities_W_per_m_K": {"at 200 K": {"pure": 1720, "with_defects": 529}, "at 400 K": {"pure": 651, "with_defects": 239}, "at 600 K": {"pure": 460, "with_defects": 197}, "with boundaries that limit free paths to 20 nm, at 300 K": {"pure": 69.4, "with_defects": 46.9}, "with boundaries that limit free paths to 100 nm, at 300 K": {"pure": 226, "with_defects": 96.6}, "with boundaries that limit free paths to 1000 nm, at 300 K": {"pure": 579, "with_defects": 171}}, "below_which_half_of_the_heat_is_carried_by_relaxation_times_at_300_K": {"frequency_THz": {"pure": 11}, "free_path_nm": {"pure": 310}}, "mean_scattering_rates_of_phonons_at_300_K_per_ns": {"3 THz": {"by_the_defects": 0.89, "by_their_bonds_alone": 0.85, "in_the_pure_crystal": 4.7}, "4 THz": {"by_the_defects": 3.0, "by_their_bonds_alone": 2.8, "in_the_pure_crystal": 8.4}, "6 THz": {"by_the_defects": 18, "by_their_bonds_alone": 16, "in_the_pure_crystal": 16}, "8 THz": {"by_the_defects": 81, "by_their_bonds_alone": 56, "in_the_pure_crystal": 23}, "12 THz": {"by_the_defects": 250, "by_their_bonds_alone": 300, "in_the_pure_crystal": 35}, "16 THz": {"by_their_bonds_alone": 250, "in_the_pure_crystal": 65}}}, "lowest_resonance": {"frequency_THz": 10}, "the_guest's_neighbours": [{"to": "4 B", "distance_Å": 1.47, "stretching_constant_eV_per_Å2": 7.7}, {"to": "6 N", "distance_Å": 1.99, "stretching_constant_eV_per_Å2": 21.5}], "principal_stiffnesses_against_moving_that_atom_alone_eV_per_Å2": {"O": [46.8, 46.8, 46.8]}}, "PBEsol": {"mean_conductivity_at_300_K_without_free_carriers_W_per_m_K": {"pure": 844, "1e17 per cm³": 840, "1e18 per cm³": 810, "1e19 per cm³": 630, "1e20 per cm³": 285, "1e21 per cm³": 97.0}, "defects_per_cm3_that_lower_it_by": {"a tenth": 2.8e+18, "half": 3.8e+19}, "with_1e20_defects_per_cm3": {"fall_at_300_K_percent": 66, "added_thermal_resistivity_at_300_K_m_K_per_kW": 2.3, "conductivity_at_300_K_with_part_of_the_scattering_W_per_m_K": {"the change of the bonds alone, as if the guest had no mass": 293}, "other_conductivities_W_per_m_K": {"at 200 K": {"pure": 1640, "with_defects": 500}, "at 400 K": {"pure": 626, "with_defects": 229}, "at 600 K": {"pure": 436, "with_defects": 189}, "with boundaries that limit free paths to 20 nm, at 300 K": {"pure": 69.5, "with_defects": 46.9}, "with boundaries that limit free paths to 100 nm, at 300 K": {"pure": 225, "with_defects": 95.9}, "with boundaries that limit free paths to 1000 nm, at 300 K": {"pure": 566, "with_defects": 166}}, "below_which_half_of_the_heat_is_carried_by_relaxation_times_at_300_K": {"frequency_THz": {"pure": 11}, "free_path_nm": {"pure": 290}}, "mean_scattering_rates_of_phonons_at_300_K_per_ns": {"3 THz": {"in_the_pure_crystal": 5.2}, "4 THz": {"in_the_pure_crystal": 9.2}, "6 THz": {"in_the_pure_crystal": 17}, "8 THz": {"in_the_pure_crystal": 23}, "12 THz": {"in_the_pure_crystal": 37}, "16 THz": {"in_the_pure_crystal": 69}}}, "lowest_resonance": {"frequency_THz": 9.6}, "the_guest's_neighbours": [{"to": "4 B", "distance_Å": 1.48, "stretching_constant_eV_per_Å2": 7.6}, {"to": "6 N", "distance_Å": 2.0, "stretching_constant_eV_per_Å2": 20.1}], "principal_stiffnesses_against_moving_that_atom_alone_eV_per_Å2": {"O": [43.9, 43.9, 43.9]}}}, "structure": {"host": {"cell_in_Å": {"r²SCAN": {"a": 3.613}, "HSE06": {"a": 3.597}, "PBEsol": {"a": 3.607}}, "sites_in_r²SCAN": [["B", "4a", 0.0, 0.0, 0.0], ["N", "4c", 0.25, 0.25, 0.25]], "starting_structure": "a measured one from the Crystallography Open Database"}, "the_guest's_place_in_r²SCAN_as_fractions_of_the_cell": [0.25, 0.25, 0.75], "nearby_atoms_in_r²SCAN_in_Å_from_the_guest_with_x_along_a_and_y_in_the_plane_of_a_and_b": [["O", 0.0, 0.0, 0.0], ["B", -0.85, -0.85, 0.85], ["B", 0.85, 0.85, 0.85], ["B", -0.85, 0.85, -0.85], ["B", 0.85, -0.85, -0.85], ["N", 0.0, 0.0, 2.01], ["N", -2.01, 0.0, 0.0], ["N", 0.0, 2.01, 0.0], ["N", 0.0, -2.01, 0.0], ["N", 2.01, 0.0, 0.0], ["N", 0.0, 0.0, -2.01]]}, "notes": {"on all the methods": ["These values are for this defect alone, spread at random, with no clusters or precipitates. The higher concentrations may be far more than the crystal can dissolve.", "A charged defect comes with free carriers or with other defects that balance its charge, and their own scattering is left out, as is any heat that carriers conduct. For a shallow dopant, the free carriers can scatter more than the dopant does.", "The charge's pull on the ions is included only within the supercell. In 16 tests in r²SCAN, carrying it on to 11 Å by Coulomb's law typically raised the added resistivity by about 10% (from −4 to +21%), so it's probably a little low here, unless other charges screen that pull. The rates at the lowest frequencies typically rose by half, and at most nearly threefold, while some others fell. In 56 more tests it moved the lowest resonance by over 10% in about a tenth, and at most by a factor of two.", "Spin–orbit coupling is left out.", "In r²SCAN, the added resistivity at 1e20 per cm³ changes by 1.8% without the finest mesh of wavevectors, by relaxation times.", "The pure crystal's own force constants and scattering rates were calculated once beforehand, in 86 core-hours, which the runs below leave out.", "VASP prints its BRMIX warning once in a charged cell's first, rough run, since that starts from neutral atoms' density. That one is harmless."]}, "run_times": ["r²SCAN relaxation in VASP (65 atoms): 211 s on 32 vCPUs (AMD EPYC).", "r²SCAN relaxation in VASP, 2 runs (65 to 217 atoms): 24 to 1,353 s each on 16 vCPUs (AMD EPYC, Intel Xeon).", "r²SCAN force constants in VASP, 3 runs (65 to 217 atoms): 263 to 1,966 s each on 16 vCPUs (AMD EPYC, Intel Xeon).", "the change in the force constants, and the supercell's stability, 4 runs: 1 to 2 s each on 4 vCPUs (AMD EPYC, Intel Xeon).", "the T-matrix, and the Boltzmann equation in phono3py, 3 runs: 268 to 431 s each on 16 vCPUs (AMD EPYC, Intel Xeon).", "the scattering's phase shifts, for any resonances, 3 runs: 69 to 73 s each on 16 vCPUs (AMD EPYC, Intel Xeon).", "HSE06 relaxation in VASP (65 atoms): 139 s on 16 vCPUs (AMD EPYC).", "HSE06 force constants in VASP (65 atoms): 740 s on 16 vCPUs (Intel Xeon).", "PBEsol relaxation in VASP (65 atoms): 35 s on 16 vCPUs (AMD EPYC).", "PBEsol force constants in VASP (65 atoms): 162 s on 16 vCPUs (Intel Xeon)."]}